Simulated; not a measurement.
{"formula": "BaScAu2Sb2", "space_group": "P-3m1", "property": "plasma frequency and Fermi velocity", "method": {"name": "r²SCAN+rVV10", "program": "The DFT code and BoltzTraP2 26.3.1", "known_error": "In our tests on 28 metals, its plasma frequencies missed the measured ones by 13% in the median and were mostly too high, most of all in the magnets Fe and FeSn, at 1.7 and 2.6 times the measured."}, "notes": ["BoltzTraP2 interpolated the bands from 1121 irreducible k-points. The sums over the Fermi surface are at 300 K, without spin–orbit coupling. The plasma frequency is Drude's, unscreened. All electrons are taken to have one mean free path λ, which isn't calculated. Correlations that make electrons heavier are left out."], "values": {"plasma_frequency_eV": 2.68, "rms_fermi_velocity_1e5_m_per_s": 3.54, "resistivity_times_mean_free_path_1e-16_ohm_m2": 26.3, "lowest_plasma_frequency_eV": 0.89, "highest_plasma_frequency_eV": 3.22, "resistivity_times_mean_free_path_along_best_axis_1e-16_ohm_m2": 18.6, "resistivity_times_mean_free_path_along_worst_axis_1e-16_ohm_m2": 148}, "structure": {"cell": {"a": 4.63, "c": 8.331}, "sites": [["Ba", "1a", 0, 0, 0], ["Sc", "1b", 0, 0, 0.5], ["Au", "2d", "1/3", "2/3", 0.3385], ["Sb", "2d", "1/3", "2/3", 0.7301]], "relaxed_in": "r²SCAN+rVV10", "starting_structure": "a calculated one from the Alexandria database"}, "ground_state": {"method": "r²SCAN+rVV10", "program": "dft", "energy_above_hull_meV_per_atom": 92, "magnetic_order": "none"}, "notes_on_the_results": {"notes": ["The plasma frequency is 3.22 eV in the ab plane and 0.89 along c, with a root mean square of 2.68. On their own k-mesh, these sums have 0.57 states per eV and atom at the Fermi level.", "The resistivity times λ is 18.6 × 10⁻¹⁶ Ω m² in the ab plane and 148 along c, with a harmonic mean of 26.3."]}, "run_times": {"this_property": ["r²SCAN+rVV10 single point with band energies (6 atoms, 375 k-points, bands at 69 k-points): 28 s on 4 vCPUs (Intel Xeon).", "r²SCAN+rVV10 single point with band energies, 6 runs (6 atoms, 375 k-points): from 9 s to 25 s (both of those: bands at 320 k-points) on 16 vCPUs, summing to 75 s.", "BoltzTraP2, band interpolation and Boltzmann transport, 4 runs (6 atoms, 5 bands): from 3 s (69 irreducible k-points) to 11 s (1,121 irreducible k-points) on 4 vCPUs (AMD EPYC), summing to 23 s.", "Together these used 23 vCPU-minutes."]}}